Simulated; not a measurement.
{"material": "amorphous SiO₂/largely crystalline HfO₂ with an oxide layer of 75% Hg and 25% Ta", "family": "dipole layers between amorphous silica and largely crystalline hafnia", "design": {"dopant": "Hg", "codopant": "Ta", "share": 25}, "added_cations_1e14_per_cm2": {"Hg": 5.44, "Ta": 1.81}, "method": "Learned potentials made this structure. NEP89 quenched the two films, and PET-MAD relaxed them, and then, with every mass set to 25 u, melted the middle of the stack at 5000 K, held it at 3200 K for 4.5 ps, cooled it to 1400 K in 9 ps and then to 100 K, and relaxed it. r²SCAN at 500 eV (PAW, Γ point, dipole correction) then relaxed it for up to 12 steps, towards 0.12 eV/Å. Atoms tagged 0 stayed where the potentials put them, and those tagged 2 moved as one body. The undoped stacks' and crystalline oxides' values were calculated beforehand in the DFT code, with the same PAW files. A threshold shift is the vacuum step of a blank, which is the same stack with a layer of HfO₂, less this stack's.", "check_against_measurements": "This method missed its check: for six elements, differences between mean shifts were 0.32 V off, where 0.25 was allowed and predicting no change gives 0.44. That supports a large change's direction, and not its size. The other quantities are unchecked. No measured shift was compared for Hg.", "limits": "There is no silicon channel, gate metal or fixed charge, and the layer was put at the interface by hand. The potentials have no explicit long-range electrostatics. PET-MAD's energies favour large dipoles more than r²SCAN's do, so it probably exaggerates differences between layers. The slab's free faces can set its gap. The melt's height is fixed by an assumed volume for each oxide, which the added thickness mostly repeats.", "note": "This is one small glass. Its step scatters from glass to glass by 0.6 to 1.2 V, depending on the layer, so only the mean of many is a prediction. A state's shares are as the DFT code divides it among the atoms, and another division would give other shares.", "zero_of_the_shifts": "The blank only adds HfO₂ to HfO₂, which should shift nothing, yet its vacuum step lies 0.26 ± 0.05 V from that of the stack with no layer, for an unknown cause. So the zero of these shifts is unsure by about that much, and those from the blank were mostly more negative than the measured ones.", "r2SCAN": {"vacuum_step_hafnia_less_silica_eV": -0.819, "slab_gap_eV": 0.466, "highest_filled_state_shares": {"O": 0.95, "Si": 0.0, "Hf": 0.04, "Hg": 0.01, "Ta": 0.0}, "lowest_empty_state_shares": {"O": 0.68, "Si": 0.0, "Hf": 0.05, "Hg": 0.27, "Ta": 0.0}, "threshold_shift_V": -0.326, "largest_force_left_eV_per_angstrom": 0.256, "dopants": {"Hg": {"effective_coordination_number": 2.4, "oxygen_bond_angstrom": 2.079, "share_of_its_oxygens_on_Si": 0.5, "share_of_its_oxygens_on_Hf": 0.57}, "Ta": {"effective_coordination_number": 4.92, "oxygen_bond_angstrom": 1.933, "share_of_its_oxygens_on_Si": 0.2, "share_of_its_oxygens_on_Hf": 0.6}}, "Si_O_Si_bridges": 41, "oxygens_on_one_Si": 13, "O_O_bonds": 0}, "structure_from_the_learned_potentials": {"cell_angstrom": [10.5, 10.5, 29.0], "elements": "O O O O O O O O O Si O O Si Si O Si Si Si O O O O O O O Si O O O O O Si O O O O O O O O O O Si Si Si O Si O O O Si O O O Si Si O O Si Si Si O Si O Si Si O O Si O Si Si O Hf O O Hf Hf Hf O O Hf Hf O O O O Hf O O O O Hf Hf Hf Hf Hf O O O O Hf Hf O O O Hf O Hf O O O Hf Hf O O Hf O O Hf O Hf O O O Hf Hf O O O O O O Hf O O O O O O O O O O O O Hg O Hg O Ta O Hg O O Hg Hg O Hg O Ta O O", "tags": "0110111011010100010100100010011100100001110011011111110100010000010011112111221212211112112211111122211222221222112122222212122111112212221211111111111111111111111", "positions_angstrom": [[2.528, 2.356, 7.661], [3.758, 8.982, 12.927], [5.848, 1.733, 10.699], [9.384, 2.866, 5.388], [10.386, 1.018, 12.932], [9.692, 2.849, 11.181], [9.486, 0.144, 10.515], [5.701, 1.542, 8.046], [3.655, 1.026, 9.658], [1.477, 7.588, 9.83], [9.777, 0.232, 5.658], [1.274, 6.132, 10.453], [1.121, 2.605, 8.435], [6.708, 2.327, 11.9], [4.651, 5.591, 5.118], [5.046, 5.304, 8.272], [5.757, 1.38, 6.433], [9.278, 9.278, 9.66], [10.267, 6.33, 7.474], [6.081, 8.749, 13.726], [6.161, 8.542, 7.776], [0.676, 4.146, 8.278], [7.278, 3.762, 11.342], [8.3, 8.687, 6.106], [2.06, 7.514, 8.259], [2.782, 2.344, 6.042], [2.308, 0.372, 11.759], [6.246, 7.569, 5.333], [6.214, 5.723, 7.241], [7.827, 8.502, 9.854], [0.005, 8.267, 9.95], [8.838, 4.246, 11.207], [2.756, 3.814, 5.354], [6.211, 10.37, 5.959], [5.992, 2.475, 13.34], [10.495, 1.789, 7.593], [9.468, 9.701, 8.112], [2.093, 6.323, 5.949], [4.251, 1.66, 5.82], [2.531, 8.471, 10.679], [1.324, 2.046, 9.918], [5.563, 9.799, 9.825], [6.706, 8.83, 6.279], [8.045, 3.649, 5.974], [2.473, 9.301, 12.064], [3.11, 2.879, 11.652], [3.29, 5.213, 5.937], [4.684, 0.494, 14.395], [7.901, 1.294, 12.18], [5.446, 6.949, 9.47], [2.649, 1.596, 10.78], [5.196, 4.316, 9.463], [5.807, 2.48, 15.943], [9.038, 5.116, 12.567], [1.117, 7.121, 6.988], [5.962, 1.466, 14.668], [1.428, 1.684, 5.393], [7.371, 4.934, 5.146], [9.78, 4.975, 8.24], [9.421, 1.292, 11.67], [6.162, 5.963, 5.635], [6.855, 2.518, 5.998], [9.676, 9.382, 6.541], [8.59, 4.231, 7.414], [10.389, 1.69, 5.962], [6.257, 8.4, 9.347], [3.717, 4.89, 7.467], [0.492, 8.458, 6.296], [8.992, 5.49, 14.188], [9.169, 5.035, 9.792], [5.241, 0.873, 9.498], [4.677, 9.365, 14.2], [3.557, 9.116, 23.882], [2.038, 6.734, 19.391], [3.887, 7.49, 18.684], [0.042, 5.664, 14.56], [1.808, 2.716, 23.452], [1.809, 7.965, 23.449], [8.745, 6.722, 19.52], [7.06, 6.676, 23.818], [0.024, 2.861, 16.419], [3.557, 5.301, 22.351], [5.308, 7.964, 23.45], [1.783, 8.914, 19.031], [5.699, 5.242, 17.933], [8.353, 5.871, 17.784], [0.15, 7.068, 18.475], [0.062, 0.051, 22.351], [8.911, 8.792, 18.819], [2.876, 2.988, 16.215], [0.056, 3.866, 23.875], [5.307, 9.431, 22.062], [1.762, 0.45, 19.477], [4.588, 3.697, 16.987], [3.391, 8.977, 17.356], [7.044, 5.991, 16.364], [5.372, 6.227, 19.651], [1.212, 0.559, 15.211], [0.059, 6.677, 23.818], [3.56, 1.426, 23.824], [1.809, 4.18, 22.06], [7.759, 8.978, 14.685], [7.004, 9.242, 18.129], [8.81, 9.435, 22.058], [1.81, 1.454, 21.87], [8.812, 6.706, 21.864], [8.808, 2.714, 23.444], [0.059, 9.118, 23.876], [5.258, 1.039, 19.61], [7.055, 3.865, 23.871], [5.305, 1.452, 21.864], [7.059, 1.425, 23.815], [8.912, 0.912, 19.356], [0.151, 8.868, 17.537], [5.308, 6.703, 21.866], [8.091, 4.518, 15.206], [5.306, 2.715, 23.445], [8.808, 4.183, 22.057], [8.814, 1.455, 21.862], [0.058, 5.3, 22.35], [1.811, 6.702, 21.866], [7.058, 0.048, 22.349], [8.918, 2.767, 18.963], [3.558, 3.868, 23.877], [2.73, 0.377, 17.557], [7.057, 5.3, 22.349], [3.558, 0.05, 22.355], [5.168, 5.26, 15.678], [5.172, 10.066, 18.215], [6.985, 8.084, 16.499], [10.46, 5.545, 20.275], [3.591, 0.237, 20.28], [1.811, 9.429, 22.058], [8.81, 7.967, 23.446], [7.067, 0.249, 20.147], [3.558, 6.675, 23.821], [0.059, 1.426, 23.821], [5.306, 4.181, 22.055], [6.7, 7.744, 19.418], [7.059, 9.116, 23.875], [1.731, 8.293, 16.489], [4.941, 2.673, 18.654], [7.164, 5.444, 20.284], [7.244, 0.502, 14.91], [8.057, 6.819, 14.534], [3.526, 5.514, 20.268], [8.342, 2.557, 16.629], [9.703, 9.244, 15.676], [2.245, 4.575, 11.112], [2.222, 5.348, 17.919], [0.113, 9.967, 14.049], [1.719, 2.316, 18.684], [1.049, 5.521, 16.285], [1.234, 8.872, 13.029], [7.842, 0.516, 17.673], [5.004, 5.432, 13.693], [5.23, 5.527, 11.239], [4.268, 8.722, 15.605], [0.472, 3.81, 19.32], [0.151, 0.413, 17.905], [1.488, 1.778, 16.675], [9.028, 9.321, 13.233], [0.01, 0.17, 20.346]]}, "structure_after_r2SCAN": {"cell_angstrom": [10.5, 10.5, 29.0], "elements": "O O O O O O O O O Si O O Si Si O Si Si Si O O O O O O O Si O O O O O Si O O O O O O O O O O Si Si Si O Si O O O Si O O O Si Si O O Si Si Si O Si O Si Si O O Si O Si Si O Hf O O Hf Hf Hf O O Hf Hf O O O O Hf O O O O Hf Hf Hf Hf Hf O O O O Hf Hf O O O Hf O Hf O O O Hf Hf O O Hf O O Hf O Hf O O O Hf Hf O O O O O O Hf O O O O O O O O O O O O Hg O Hg O Ta O Hg O O Hg Hg O Hg O Ta O O", "tags": "0110111011010100010100100010011100100001110011011111110100010000010011112111221212211112112211111122211222221222112122222212122111112212221211111111111111111111111", "positions_angstrom": [[2.528, 2.356, 7.661], [4.008, 8.964, 12.763], [5.811, 1.784, 10.69], [9.384, 2.866, 5.388], [10.42, 1.022, 12.904], [9.738, 2.792, 11.095], [9.608, 0.072, 10.5], [5.701, 1.542, 8.046], [3.664, 0.94, 9.622], [1.513, 7.551, 9.827], [9.777, 0.232, 5.658], [1.352, 6.102, 10.472], [1.121, 2.605, 8.435], [6.774, 2.311, 11.836], [4.651, 5.591, 5.118], [5.046, 5.304, 8.272], [5.757, 1.38, 6.433], [9.322, 9.222, 9.643], [10.267, 6.33, 7.474], [6.296, 8.631, 13.665], [6.161, 8.542, 7.776], [0.676, 4.146, 8.278], [7.356, 3.758, 11.347], [8.3, 8.687, 6.106], [2.06, 7.514, 8.259], [2.782, 2.344, 6.042], [2.364, 0.33, 11.76], [6.246, 7.569, 5.333], [6.214, 5.723, 7.241], [7.868, 8.466, 9.843], [0.032, 8.199, 9.93], [8.92, 4.202, 11.176], [2.756, 3.814, 5.354], [6.211, 10.37, 5.959], [6.168, 2.418, 13.334], [10.495, 1.789, 7.593], [9.468, 9.701, 8.112], [2.093, 6.323, 5.949], [4.251, 1.66, 5.82], [2.577, 8.444, 10.652], [1.347, 1.996, 9.903], [5.659, 9.826, 9.844], [6.706, 8.83, 6.279], [8.045, 3.649, 5.974], [2.635, 9.265, 12.028], [3.166, 2.811, 11.615], [3.29, 5.213, 5.937], [4.917, 0.384, 14.33], [7.936, 1.217, 12.031], [5.456, 6.97, 9.458], [2.68, 1.543, 10.744], [5.177, 4.336, 9.479], [6.059, 2.317, 15.9], [9.233, 5.014, 12.558], [1.117, 7.121, 6.988], [6.189, 1.353, 14.59], [1.428, 1.684, 5.393], [7.371, 4.934, 5.146], [9.78, 4.975, 8.24], [9.48, 1.246, 11.601], [6.162, 5.963, 5.635], [6.855, 2.518, 5.998], [9.676, 9.382, 6.541], [8.59, 4.231, 7.414], [10.389, 1.69, 5.962], [6.292, 8.406, 9.343], [3.717, 4.89, 7.467], [0.492, 8.458, 6.296], [9.26, 5.413, 14.147], [9.203, 5.039, 9.795], [5.261, 0.871, 9.489], [4.882, 9.266, 14.084], [3.786, 9.066, 23.76], [2.285, 6.976, 19.523], [4.064, 7.481, 18.54], [0.324, 5.64, 14.477], [2.037, 2.666, 23.329], [2.037, 7.915, 23.327], [8.895, 6.876, 19.5], [7.288, 6.626, 23.696], [0.294, 2.949, 16.351], [3.786, 5.251, 22.229], [5.537, 7.914, 23.328], [2.155, 9.094, 18.942], [6.035, 5.221, 17.883], [8.765, 6.034, 17.72], [0.371, 7.424, 18.883], [0.29, 0.001, 22.229], [9.075, 9.086, 18.692], [3.172, 3.106, 16.133], [0.284, 3.816, 23.753], [5.535, 9.381, 21.94], [2.018, 0.603, 19.398], [4.968, 3.629, 16.88], [3.62, 9.033, 17.262], [7.372, 5.975, 16.342], [5.602, 6.268, 19.535], [1.463, 0.642, 15.072], [0.287, 6.627, 23.696], [3.788, 1.376, 23.702], [2.037, 4.13, 21.938], [8.007, 8.86, 14.548], [7.222, 9.367, 17.931], [9.039, 9.385, 21.936], [2.039, 1.404, 21.748], [9.04, 6.656, 21.742], [9.036, 2.664, 23.322], [0.288, 9.068, 23.754], [5.508, 1.068, 19.541], [7.284, 3.815, 23.749], [5.533, 1.402, 21.742], [7.288, 1.375, 23.693], [9.183, 0.882, 19.412], [0.379, 9.008, 17.556], [5.536, 6.653, 21.744], [8.437, 4.461, 15.244], [5.535, 2.665, 23.323], [9.036, 4.133, 21.934], [9.042, 1.405, 21.74], [0.286, 5.25, 22.227], [2.039, 6.652, 21.744], [7.287, -0.002, 22.227], [9.67, 2.779, 19.306], [3.787, 3.818, 23.755], [2.963, 0.496, 17.43], [7.286, 5.25, 22.227], [3.787, -0.0, 22.233], [5.554, 5.179, 15.63], [5.375, 10.095, 18.096], [7.233, 8.089, 16.398], [10.478, 5.404, 20.123], [3.826, 0.284, 20.163], [2.039, 9.379, 21.936], [9.038, 7.917, 23.324], [7.298, 0.234, 20.054], [3.786, 6.625, 23.699], [0.287, 1.376, 23.699], [5.534, 4.131, 21.933], [6.922, 7.822, 19.202], [7.287, 9.066, 23.753], [1.894, 8.232, 16.54], [5.163, 2.714, 18.636], [7.391, 5.518, 20.164], [7.485, 0.395, 14.839], [8.342, 6.746, 14.493], [3.754, 5.575, 20.152], [8.698, 2.342, 16.336], [9.911, 9.326, 15.636], [2.354, 4.508, 10.996], [2.0, 5.349, 18.18], [0.307, 9.977, 13.976], [1.992, 2.489, 18.521], [1.059, 5.615, 16.339], [1.493, 8.83, 13.11], [8.002, 0.843, 17.707], [5.192, 5.476, 13.676], [5.212, 5.648, 11.224], [4.379, 8.638, 15.475], [0.73, 3.945, 19.034], [0.427, 0.534, 17.808], [1.786, 1.849, 16.491], [9.302, 9.19, 13.129], [0.296, 0.037, 20.217]]}, "run_times": ["melt and quench of 2 cells with the learned potential PET-MAD, 64 runs (163 atoms): 2,090 to 4,747 s each on 4 vCPUs (AMD EPYC, Intel Xeon).", "r²SCAN relaxation, 121 runs (163 atoms): 178 to 1,068 s each on 16 vCPUs (AMD EPYC, Intel Xeon).", "HSE06 single point, 3 runs (163 atoms): 569 to 988 s each on 16 vCPUs (AMD EPYC, Intel Xeon)."]}